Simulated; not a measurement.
{"formula": "TiVGeN", "space_group": "P-3m1", "property": "magnetocrystalline anisotropy and orbital moments", "method": {"name": "r²SCAN with spin–orbit coupling, in the projected form, by second variation, summed by tetrahedra", "program": "dft", "known_error": "On 20 ferromagnetic metals in our tests, given their measured structures and orders, it had the measured easy direction for 16 and the anisotropy constant within a factor of two for 10, but another order can reverse its sign. r²SCAN has no unique form for spins that can tilt. On 60 random magnets with small cells, in the DFT code but with smearing, older PAW data and coarser k-meshes, the spin–orbit part in its multicollinear form, which we trust less, differed from the projected form's by a median of 21%, and had the other sign for 6. In the projected form, second variation came within 10% of self-consistent runs for 56 of the 58 of those that had both."}, "notes": ["In the calculated order, spins are opposed in all of the V–V pairs at 2.69 Å and in none at 3.03 Å. The real crystal's pattern can be another.", "The anisotropy is for 0 K, and includes the dipolar energy. We haven't tested the orbital moments against measurements."], "caution": "The crystal's structure or ground state is in some doubt; see the notes after the results.", "structure": {"cell": {"a": 3.025, "c": 12.403}, "sites": [["Ti", "2d", "1/3", "2/3", 0.0922], ["V", "2d", "1/3", "2/3", 0.4177], ["Ge", "2d", "1/3", "2/3", 0.7414], ["N", "1a", 0, 0, 0], ["N", "1b", 0, 0, 0.5]], "relaxed_in": "r²SCAN", "starting_structure": "a calculated one from the Open Quantum Materials Database"}, "values": {"anisotropy_constant_MJ_per_m3": -0.082, "anisotropy_energy_meV_per_magnetic_atom": -0.025, "easy_plane_at_right_angles_to": "c", "direction_is_clear_of_the_k_point_error": false, "orbital_moments_μB": {"spins along c": {"V": -0.011}, "spins along a": {"V": -0.011}}}, "ground_state": {"method": "r²SCAN", "program": "dft", "energy_above_hull_meV_per_atom": 95, "magnetic_order": "antiferromagnetic"}, "notes_on_the_results": {"notes": ["Spin–orbit coupling is added to the collinear state by second variation. In r²SCAN the spin moments within atomic spheres are V ±0.84 μB.", "The spins come out lying in the plane at right angles to c. Along c they cost 0.0253 meV per magnetic atom more, so K = −0.082 MJ/m³, to within about 0.050 from the k-points and how they are summed. K is too near its error, so which direction is easier isn't settled.", "In meV per magnetic atom, the energy along a less that along c is made of −0.0019 from spin–orbit coupling in second variation with smearing, −0.0064 from removing the smearing and −0.0169 from the dipolar fields between the atoms (without a sample's shape). Half the change in each element's spin–orbit energy is Ti −0.0010, V +0.0038, Ge −0.0046, N +0.0000. That splits what two elements cause together equally between them, and would add up to the first part if second order were exact. The shares leave out what removing the smearing adds, so they are at best a rough guide to which element causes the anisotropy.", "Orbital moments are means over a site's atoms, projected on orthogonalised (Löwdin) atomic orbitals, in second variation, and positive where parallel to the atom's spin.", "The dipolar part is summed over the spin density of the run without spin–orbit coupling. It leaves out each atom's field on itself, taking an atom to be all the points that lie nearest to it. With touching spheres as the atoms, it would be −0.0161 meV per magnetic atom, in place of −0.0169.", "In its projected form, r²SCAN sees the spin density only along the direction that is being tested, so a tilt of the spins away from that direction has no exchange field.", "The finest k-mesh has 11,664 points. The directions' energies are summed on it by tetrahedra, which have no smearing but converge more slowly with the k-mesh. The density, the spin and orbital moments and the elements' shares have a Gaussian smearing of 0.1 eV. The PAW data and the cutoff, of 561 eV, are the defaults of the DFT code.", "The remaining notes are on the crystal's structure and ground state.", "DFT often gives a metal weak moments that the real one lacks, so this one's may not be real."]}, "run_times": {"this_property": ["r²SCAN single point (8 atoms, 432 k-points, spin-polarised): 32 s on 4 vCPUs (Intel Xeon).", "NumPy and SciPy, dipolar sum over the spin density: 4 s on 4 vCPUs (Intel Xeon).", "r²SCAN single point with force-theorem magnetic anisotropy, continued from the converged state, 2 runs (8 atoms, 432 k-points, spin-polarised): 3.5 min (3,456-point k-mesh for the non-self-consistent bands) and 11 min (11,664-point k-mesh for the non-self-consistent bands) on 4 vCPUs (Intel Xeon).", "Together these used 61 vCPU-minutes."]}}